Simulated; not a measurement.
{"formula": "Sr2In3Ga", "space_group": "Cm", "property": "orbital make-up of the electronic states", "method": {"name": "r²SCAN, with Löwdin's projections of the states", "program": "our DFT code", "known_error": "In our tests on 61 crystals, our DFT code and VASP agreed within 0.05 eV on a centre and 1 point on a share nine times in ten, but another choice of orbitals often changes a share by 10 to 60% of itself, and typically moves a centre by 0.1 eV, or by 0.3 for an early metal's d and 0.7 for a metal's p."}, "notes": ["Our DFT code projects the states on free atoms' orbitals, made orthogonal by Löwdin's method, and our own script averages over energy, so counts and shares are approximate.", "A shell's centre is the mean energy of the middle 80% of its filled states, over all its element's atoms, and its marks are the means around their 10% and 90% points. Its count includes its share of the bonds, so a formally empty shell has one too.", "Energies are from the Fermi level, and states are counted down to −17 eV. A shell may have gaps between its marks, so its centre is a mean and needn't be a level. Weight in a distant band can pull a mark far out, and the centre too.", "Densities of states are of both spins, and are converged to about 5%, except beside narrow peaks and in dips. Those at the Fermi level are averaged over about 0.1 eV, so beside a steep edge they take in its tail.", "The rest of the states lies in shells that aren't named, such as most elements' outer s, or in no orbital, as between the atoms. Most metals' empty p shells aren't projected on, so their neighbours' counts and shares take in part of that weight.", "The empty d shell of Sr is projected on for the shares, and not for the counts.", "The d shell of Sr is wide enough to take in part of the neighbours' states, so its weight at the Fermi level can be too high.", "These states are calculated without spin–orbit coupling, which would split In 5p."], "structure": {"cell": {"a": 11.635, "b": 5.027, "c": 8.097, "beta": 134.13}, "sites": [["Sr", "2a", 0, 0, 0], ["Sr", "2a", 0.0876, 0, 0.5866], ["In", "2a", 0.3754, 0, 0.1883], ["In", "2a", 0.3937, 0, 0.59], ["In", "2a", 0.7064, 0, 0.3885], ["Ga", "2a", 0.7078, 0, 0.0268]], "relaxed_in": "r²SCAN", "starting_structure": "a calculated one from the Alexandria database"}, "values": {"filled_shells": {"In 5s": {"electrons_per_atom": 1.2, "centre_eV": -6.0, "lower_mark_eV": -8.3, "upper_mark_eV": -2.7}, "In 5p": {"electrons_per_atom": 2.5, "centre_eV": -2.62, "lower_mark_eV": -6.6, "upper_mark_eV": -0.8}, "Ga 4s": {"electrons_per_atom": 1.2, "centre_eV": -6.5, "lower_mark_eV": -8.5, "upper_mark_eV": -2.8}, "Ga 4p": {"electrons_per_atom": 2.5, "centre_eV": -2.62, "lower_mark_eV": -6.4, "upper_mark_eV": -0.8}}, "states_at_the_fermi_level_per_eV_per_atom": 0.26, "mean_states_per_eV_per_atom_in_ranges_from_the_fermi_level": {"−1.5 to 0 eV": 0.38, "−0.3 to 0 eV": 0.21, "0 to 0.3 eV": 0.32, "0 to 1.5 eV": 0.55}, "shares_at_the_fermi_level_percent": {"In 5p": 37, "Sr 4d": 30, "Ga 4p": 13, "In 5s": 9, "Ga 4s": 4, "the rest": 7}, "states_at_the_fermi_level_per_eV_per_atom_of_its_element": {"Sr 4d": 0.23, "In 5s": 0.045, "In 5p": 0.19, "Ga 4s": 0.067, "Ga 4p": 0.2}}, "ground_state": {"method": "r²SCAN", "program": "our DFT code", "energy_above_hull_meV_per_atom": 46, "magnetic_order": "none"}, "notes_on_the_results": {"notes": ["Within 1.5 eV of the Fermi level the density of states, per eV and atom and averaged over about 0.1 eV, is highest (0.70) at +1.40 eV. Within 1.5 eV of the Fermi level it is lowest (0.20) at −0.20 eV."]}, "run_times": {"this_property": ["Our DFT code, r²SCAN single point with density of states, 2 runs (6 atoms, 8×8×8 k-mesh, 15×15×15 k-mesh for the density of states): 65 to 80 s each on 16 vCPUs (AMD EPYC).", "Of these, the runs added for the analysis of the shells (methods run: r²SCAN) used 17 vCPU-minutes.", "Of these, the runs added for the analysis of the Fermi level (methods run: r²SCAN) used 21 vCPU-minutes.", "A calculation may also rest on runs that weren't added for it."]}}